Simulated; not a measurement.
{"formula": "NaSc(SeO3)2", "space_group": "Pnma", "property": "each d shell's own U and V, and the gap and moments with them", "method": {"name": "linear response for U and V in r²SCAN, starting from the crystal as relaxed in r²SCAN", "program": "dft", "settings": {"element": "Sc"}, "run_in": "r²SCAN+U+V", "as_run": ["The DFT code calculated U and V by linear response in r²SCAN, without spin and with no atom moved, and repeated that until they were self-consistent."], "by_quantity": ["band gap: r²SCAN with its own U and V"], "in_general": "U, the repulsion within a d shell, and V, that with the ligands' p shells, come from their occupations' response to shifted levels, self-consistently in r²SCAN, on the ground state's structure and magnetic order. A U belongs to its functional and orbitals, here the 2+ ions'. Gaps missed measured ones by 0.4 eV on average in chlorides, bromides and chalcogenides, and 1 in oxides. MnF₂'s is over 3 eV too narrow. The DFT code calculates the states, their responses and each U and V. Our own scripts take means, gaps and orbitals' shares from its outputs, and the middle of any V that it gives only as a range.", "caveats": ["U and V are calculated, but the orbitals on which they act were chosen here partly for giving gaps nearer to some measured ones, perhaps including this crystal's."]}, "notes": ["The DFT code calculated U and V by linear response in r²SCAN, without spin and with no atom moved, and repeated that until they were self-consistent."], "structure": {"cell": {"a": 12.793, "b": 5.497, "c": 8.149}, "sites": [["Na", "4c", 0.1073, 0.25, 0.0129], ["Sc", "4c", 0.4008, 0.25, 0.2008], ["Se", "4c", 0.2081, 0.25, 0.4952], ["Se", "4c", 0.4293, 0.25, 0.7826], ["O", "4c", 0.336, 0.25, 0.4383], ["O", "4c", 0.476, 0.25, 0.9766], ["O", "8d", 0.0037, 0.5131, 0.1974], ["O", "8d", 0.2102, 0.0079, 0.625]], "relaxed_in": "r²SCAN", "starting_structure": "a measured one from the Crystallography Open Database"}, "values": {"mean_U_by_linear_response_in_r²SCAN_in_eV": 5.17, "mean_V_to_the_ligands_by_linear_response_in_r²SCAN_in_eV": 1.35, "band_gap_by_r²SCAN+U+V_in_eV": 4.5, "band_gap_by_r²SCAN+U_with_its_own_U_and_no_V_in_eV": 4.5, "largest_moment_of_an_atom_by_r²SCAN+U+V_in_μB": 0}, "notes_on_the_results": {"notes": ["U: Sc 5.17 eV. V: Sc–O 1.26 eV at 2.06 Å and 1.40 eV at 2.12 Å, with 1.34 eV at lengths between.", "Raising the d levels of one Sc atom drives electrons out of its shell at 0.149 per eV with the potential held, and at 0.0917 once the other electrons have responded. U is roughly the difference of those two rates' reciprocals.", "Occupations of the natural d orbitals, out of 1: Sc, 0.99 electrons, 0.16 × 2, 0.06 × 3 of each spin.", "Band gap: U and V give 4.50 eV, the same U alone gives 4.50 eV, and plain r²SCAN gives 4.32 eV.", "Within 0.3 eV of the k-mesh's band edges, the valence band is 72% O p and 13% Se p, and the conduction band 50% Se p, 24% O p, 7% Sc d and 20% other orbitals. Here d is counted on the 2+ ions' orbitals, and the other orbitals are all the rest, such as s bands and the other cations' empty shells."]}, "run_times": {"this_calculation": ["r²SCAN+U+V self-consistent Hubbard parameters by DFPT with ground states and bands (40 atoms, 4 k-points, 4-point q-mesh): 6.1 min on 32 vCPUs (AMD EPYC)."]}}